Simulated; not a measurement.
{"formula": "Sr2Pd3CuAl4", "space_group": "P-4m2", "property": "orbital make-up of the electronic states", "method": {"name": "r²SCAN, with Löwdin's projections of the states", "program": "our DFT code", "known_error": "In our tests on 61 crystals, our DFT code and VASP agreed within 0.05 eV on a centre and 1 point on a share nine times in ten, but another choice of orbitals often changes a share by 10 to 60% of itself, and typically moves a centre by 0.1 eV, or by 0.3 for an early metal's d and 0.7 for a metal's p."}, "notes": ["Our DFT code projects the states on free atoms' orbitals, made orthogonal by Löwdin's method, and our own script averages over energy, so counts and shares are approximate.", "A shell's centre is the mean energy of the middle 80% of its filled states, over all its element's atoms, and its marks are the means around their 10% and 90% points. Its count includes its share of the bonds, so a formally empty shell has one too.", "Energies are from the Fermi level, and states are counted down to −12 eV, or −17 for Al 3p. A shell may have gaps between its marks, so its centre is a mean and needn't be a level. Weight in a distant band can pull a mark far out, and the centre too.", "Densities of states are of both spins, and are converged to about 5%, except beside narrow peaks and in dips. Those at the Fermi level are averaged over about 0.1 eV, so beside a steep edge they take in its tail.", "The rest of the states lies in shells that aren't named, such as most elements' outer s, or in no orbital, as between the atoms. Most metals' empty p shells aren't projected on, so their neighbours' counts and shares take in part of that weight.", "The empty d shell of Sr is projected on for the shares, and not for the counts.", "The d shell of Sr is wide enough to take in part of the neighbours' states, so its weight at the Fermi level can be too high."], "values": {"filled_shells": {"Pd 4d": {"electrons_per_atom": 9.4, "centre_eV": -3.61, "lower_mark_eV": -4.7, "upper_mark_eV": -2.5}, "Cu 3d": {"electrons_per_atom": 9.8, "centre_eV": -3.35, "lower_mark_eV": -4.1, "upper_mark_eV": -2.8}, "Al 3p": {"electrons_per_atom": 2.3, "centre_eV": -2.61, "lower_mark_eV": -5.5, "upper_mark_eV": -0.3}}, "states_at_the_fermi_level_per_eV_per_atom": 0.51, "mean_states_per_eV_per_atom_in_ranges_from_the_fermi_level": {"−1.5 to 0 eV": 0.42, "−0.3 to 0 eV": 0.48, "0 to 0.3 eV": 0.49, "0 to 1.5 eV": 0.44}, "shares_at_the_fermi_level_percent": {"Al 3p": 50, "Sr 4d": 21, "Pd 4d": 12, "Cu 3d": 2, "the rest": 14}, "states_at_the_fermi_level_per_eV_per_atom_of_its_element": {"Sr 4d": 0.55, "Pd 4d": 0.21, "Cu 3d": 0.1, "Al 3p": 0.64}}, "structure": {"cell": {"a": 4.437, "c": 10.104}, "sites": [["Sr", "2g", 0, 0.5, 0.2425], ["Pd", "1a", 0, 0, 0], ["Pd", "2g", 0, 0.5, 0.6291], ["Cu", "1b", 0.5, 0.5, 0], ["Al", "1c", 0.5, 0.5, 0.5], ["Al", "1d", 0, 0, 0.5], ["Al", "2g", 0, 0.5, 0.8854]], "relaxed_in": "r²SCAN", "starting_structure": "a calculated one from the Alexandria database"}, "ground_state": {"method": "r²SCAN", "program": "our DFT code", "energy_above_hull_meV_per_atom": 42, "magnetic_order": "none"}, "notes_on_the_results": {"notes": ["Within 1.5 eV of the Fermi level the density of states, per eV and atom and averaged over about 0.1 eV, is highest (0.55) at +0.40 eV. Within 1.5 eV of the Fermi level it is lowest (0.33) at −1.30 eV."]}, "run_times": {"this_property": ["Our DFT code, r²SCAN single point with density of states, 2 runs (10 atoms, 256 k-points, 1,575-point k-mesh for the density of states): 18 to 25 s each on 16 vCPUs (AMD EPYC).", "Of these, the runs added for the analysis of the shells (methods run: r²SCAN) used 4.8 vCPU-minutes.", "Of these, the runs added for the analysis of the Fermi level (methods run: r²SCAN) used 6.7 vCPU-minutes.", "A calculation may also rest on runs that weren't added for it."]}}